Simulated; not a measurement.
{"series": "H replaced by Br (2 for each (1×1) cell), on H-ended (110) faces of the class: group IV", "what_changes": "the material, and with it the slab's cell and thickness", "about": "These values are gathered from the members' own records, and the series may have further members that aren't given here. A pair of members is compared in the methods that have both. The methods disagree on it if two put it in opposite orders, each by more than any stated margin, and it's otherwise too close to tell if one is within that margin. Signs are counted likewise. A percentage is null where the mean size is within the margin. Agreement between methods doesn't show that they're right.", "quantities": [{"quantity": "the mean energy of H(surface) + HBr(g) → Br(surface) + H₂(g), in eV", "methods_and_checks": ["r²SCAN+rVV10, on the lowest structures that a search on learned potentials and DFT's relaxations found. A mean or a change counts from the starting surface. RPBE, rev-vdW-DF2 and HSE06 are single points on the r²SCAN+rVV10 structures and lattice, and of those only rev-vdW-DF2 has dispersion. The cell keeps the untreated lattice, so a modified layer can be strained. Energies have no zero-point, thermal or spin–orbit terms, and none is a barrier. Against measurements, r²SCAN+rVV10 overbound atoms on metals by a mean 12% of their bonds (28% for halogens), where RPBE erred by 5%, and its shifts of levels were off by 38%. Both missed our marks. No binding energy was checked on a semiconductor."], "members": [{"member": "Ge(110), with one H on each top Ge atom, at 8.8 per nm²", "note": "Back bonds broken in the cell, besides those of the atoms that were exchanged: 3. Added atoms that lie beneath a neighbour: 0. Atoms other than H, N, O, S and halogens that lie over 1.2 Å from the starting places that they best match: 6 Ge (up to 4.1 Å). New bonds among the surface's own atoms: 3 Ge–Ge.", "r²SCAN+rVV10": -0.63, "RPBE": -0.32, "rev-vdW-DF2": -0.65, "HSE06": -0.36}, {"member": "Si(110), with one H on each top Si atom, at 9.6 per nm²", "note": "Back bonds broken in the cell, besides those of the atoms that were exchanged: 3. Added atoms that lie beneath a neighbour: 0. Atoms other than H, N, O, S and halogens that lie over 1.2 Å from the starting places that they best match: 6 Si (up to 4.0 Å). New bonds among the surface's own atoms: 3 Si–Si.", "r²SCAN+rVV10": -0.64, "RPBE": -0.27, "rev-vdW-DF2": -0.63, "HSE06": -0.36}], "agreement": {"margin": 0.03, "all methods": {"on_each_member's_sign": {"agree": 2, "disagree": 0}, "on_each_pair's_order": {"agree": 0, "disagree": 0, "too_close_to_tell": 1}}, "RPBE against r²SCAN+rVV10": {"on_each_member's_sign": {"agree": 2, "disagree": 0}, "on_each_pair's_order": {"agree": 0, "disagree": 0, "too_close_to_tell": 1}, "mean_difference": 0.34, "mean_absolute_difference_as_percent_of_the_mean_size": 53.5, "mean_absolute_difference_in_changes_between_members_as_percent_of_their_mean_size": null}, "rev-vdW-DF2 against r²SCAN+rVV10": {"on_each_member's_sign": {"agree": 2, "disagree": 0}, "on_each_pair's_order": {"agree": 0, "disagree": 0, "too_close_to_tell": 1}, "mean_difference": -0.005, "mean_absolute_difference_as_percent_of_the_mean_size": 2.4, "mean_absolute_difference_in_changes_between_members_as_percent_of_their_mean_size": null}, "HSE06 against r²SCAN+rVV10": {"on_each_member's_sign": {"agree": 2, "disagree": 0}, "on_each_pair's_order": {"agree": 0, "disagree": 0, "too_close_to_tell": 1}, "mean_difference": 0.275, "mean_absolute_difference_as_percent_of_the_mean_size": 43.3, "mean_absolute_difference_in_changes_between_members_as_percent_of_their_mean_size": null}}}, {"quantity": "the rise of the vacuum level over the slab's inside, in eV", "methods_and_checks": ["r²SCAN+rVV10, on the lowest structures that a search on learned potentials and DFT's relaxations found. A mean or a change counts from the starting surface. RPBE, rev-vdW-DF2 and HSE06 are single points on the r²SCAN+rVV10 structures and lattice, and of those only rev-vdW-DF2 has dispersion. The cell keeps the untreated lattice, so a modified layer can be strained. Energies have no zero-point, thermal or spin–orbit terms, and none is a barrier. Against measurements, r²SCAN+rVV10 overbound atoms on metals by a mean 12% of their bonds (28% for halogens), where RPBE erred by 5%, and its shifts of levels were off by 38%. Both missed our marks. No binding energy was checked on a semiconductor. A rebuilt layer's shift of levels depends on the structure that its search ended in, which all the methods share. In 76 such layers a second search moved it by a mean 22% (0.24 eV) in r²SCAN+rVV10, and by up to 2 eV, with a change of sign. It moved 78 plain overlayers' shifts by a mean 4%, and seven of those by 0.05 to 0.5 eV."], "members": [{"member": "Ge(110), with one H on each top Ge atom, at 8.8 per nm²", "r²SCAN+rVV10": 1.44, "RPBE": 1.31, "rev-vdW-DF2": 1.31, "HSE06": 1.5}, {"member": "Si(110), with one H on each top Si atom, at 9.6 per nm²", "r²SCAN+rVV10": 1.0, "RPBE": 0.88, "rev-vdW-DF2": 0.92, "HSE06": 1.08}], "agreement": {"margin": 0.03, "all methods": {"on_each_member's_sign": {"agree": 2, "disagree": 0}, "on_each_pair's_order": {"agree": 1, "disagree": 0}}, "RPBE against r²SCAN+rVV10": {"on_each_member's_sign": {"agree": 2, "disagree": 0}, "on_each_pair's_order": {"agree": 1, "disagree": 0}, "mean_difference": -0.125, "mean_absolute_difference_as_percent_of_the_mean_size": 10.2, "mean_absolute_difference_in_changes_between_members_as_percent_of_their_mean_size": 2.3}, "rev-vdW-DF2 against r²SCAN+rVV10": {"on_each_member's_sign": {"agree": 2, "disagree": 0}, "on_each_pair's_order": {"agree": 1, "disagree": 0}, "mean_difference": -0.105, "mean_absolute_difference_as_percent_of_the_mean_size": 8.6, "mean_absolute_difference_in_changes_between_members_as_percent_of_their_mean_size": 11.4}, "HSE06 against r²SCAN+rVV10": {"on_each_member's_sign": {"agree": 2, "disagree": 0}, "on_each_pair's_order": {"agree": 1, "disagree": 0}, "mean_difference": 0.07, "mean_absolute_difference_as_percent_of_the_mean_size": 5.7, "mean_absolute_difference_in_changes_between_members_as_percent_of_their_mean_size": 4.5}}}]}